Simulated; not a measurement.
{"formula": "Zn2Fe(PO4)2·4H2O", "space_group": "P2_1/c", "property": "magnetic ground state among collinear orders", "method": {"name": "r²SCAN+U (U = 2.5 eV on Fe)", "program": "dft", "known_error": "On oxides and halides with a U in our tests, it told rightly whether a magnet has a net moment or is an antiferromagnet in 158 of 184, missed measured ordered moments by 0.3 μB on average, and gave an order to 10 of 11 that really have none. Its competing phases and elements may have used any of our builds. Put on one zero, their energies agreed within 0.13 meV per atom in nine of ten, but about one magnetic run in fifty ended in another state."}, "notes": ["The moments are spins alone, and a site's is that within a sphere whose radius is about 0.4 of its atom's shortest bond.", "In our tests on oxides, the gap in r²SCAN with a U missed measured ones by 0.5 eV on average, and was about as often too wide as too narrow."], "caution": "Some of these results are doubtful; see the notes after them.", "values": {"magnetic_order": "ferromagnetic", "kind_of_order_is_decided_in_this_method": false, "net_moment_μB_per_formula_unit": 4.0, "magnetisation_T": 0.2, "site_moments_μB": {"Fe": 3.53}, "list_of_orders": [{"order": "spins opposed in all of the Fe–Fe pairs at 5.08 Å, half at 5.87 Å and half at 9.18 Å", "energy_meV_per_magnetic_atom": 0.0}, {"order": "parallel spins", "energy_meV_per_magnetic_atom": 0}, {"order": "spins opposed in none of the Fe–Fe pairs at 5.08 Å, none at 5.87 Å and all at 9.18 Å", "energy_meV_per_magnetic_atom": 0.0}, {"order": "spins opposed in none of the Fe–Fe pairs at 5.08 Å, half at 5.87 Å and half at 9.18 Å", "energy_meV_per_magnetic_atom": 0.1}]}, "structure": {"cell": {"a": 10.266, "b": 5.076, "c": 10.583, "beta": 120.8}, "sites": [["Zn", "4e", 0.5019, 0.1868, 0.1469], ["Fe", "2a", 0, 0, 0], ["H", "4e", 0.0481, 0.2077, 0.2986], ["H", "4e", 0.0593, 0.5444, 0.1632], ["H", "4e", 0.169, 0.6053, 0.9827], ["H", "4e", 0.2401, 0.6277, 0.468], ["P", "4e", 0.3105, 0.2077, 0.3106], ["O", "4e", 0.0164, 0.1872, 0.371], ["O", "4e", 0.1422, 0.2358, 0.1907], ["O", "4e", 0.185, 0.7104, 0.5107], ["O", "4e", 0.3378, 0.1328, 0.9459], ["O", "4e", 0.351, 0.5802, 0.8479], ["O", "4e", 0.4145, 0.1609, 0.759]], "relaxed_in": "r²SCAN+U (U = 2.5 eV on Fe)", "starting_structure": "a calculated one from the Materials Project"}, "ground_state": {"method": "r²SCAN+U", "program": "dft", "energy_above_hull_meV_per_atom": 4}, "notes_on_the_results": {"notes": ["By their coarse meshes of k-points, the list's energies can be several meV off.", "The lowest orders that were compared lie within 1 meV per magnetic atom of each other, so in this method the crystal would order only below about 10 K, if at all, unless other pairs of spins couple more strongly.", "The magnetic order is undecided, since the lowest states are too close to rank with confidence. One of them has opposed spins and no net moment, and the values are for another.", "This is the lowest state found from seven collinear starts. The list's distances and energies, per Fe, are from rougher runs with fewer k-points, on the structure relaxed from parallel spins. With the full k-points, and relaxed only where that promised a gain, the best other state lies within 0.1 meV per Fe of it. The list leaves out further states, from +0.1 up.", "The electrons with a U may settle in several states, and this is the lowest that a search found in this cell."]}}